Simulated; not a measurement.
{"formula": "Cs3Sb2Br3Cl6", "space_group": "P-3m1", "property": "band gap", "method": {"name": "HSE06, without phonons or spin–orbit coupling, but for the values that name the coupling", "program": "dft", "known_error": "In our tests on 31 oxides and halides of Zn, Cd, Ga, In, Ge, Sn or Sb, HSE06's gap was nearly always narrower than the measured one, by 0.55 eV on average."}, "notes": ["HSE06's band edges were sought on its k-mesh, at points where the ground state's bands lie at or near their edges, and where its own levels pointed to a narrower gap. So a place that symmetry doesn't fix is usually taken from those bands, and is only rough.", "The change that spin–orbit coupling makes to the gap is from HSE06 made self-consistent with it.", "Coordinates of k are in the reciprocal axes of the conventional cell."], "structure": {"cell": {"a": 7.662, "c": 9.451}, "sites": [["Cs", "1a", 0, 0, 0], ["Cs", "2d", "1/3", "2/3", 0.3359], ["Sb", "2d", "1/3", "2/3", 0.7989], ["Br", "3e", 0.5, 0, 0], ["Cl", "6i", 0.1743, 0.8257, 0.6553]], "relaxed_in": "r²SCAN+rVV10", "starting_structure": "a calculated one, made by putting other elements into a structure from the Materials Project or the Crystallography Open Database and relaxing it with the learned potential PET-OMat"}, "values": {"band_gap_eV": 2.66, "gap_type": "indirect", "valence_top_at": "Γ", "conduction_bottom_at": "near k = (0, 0.11, 0.44)", "least_direct_gap_eV": 2.82, "least_direct_gap_at": "Γ", "band_gap_with_spin_orbit_eV": 2.39, "least_direct_gap_with_spin_orbit_eV": 2.59}, "ground_state": {"method": "r²SCAN+rVV10", "program": "dft", "energy_above_hull_meV_per_atom": 13, "band_gap_eV": 2.25, "band_gap_with_spin_orbit_eV": 1.99, "magnetic_order": "none"}, "run_times": {"this_property": ["HSE06 single point with band energies, 2 runs (14 atoms): 18 s (9 k-points, bands at 2 k-points) and 27 s (18 k-points, bands at 3 k-points) on 16 vCPUs (Intel Xeon).", "HSE06+SOC single point with band energies (14 atoms, 9 k-points, bands at 2 k-points): 1.9 min on 16 vCPUs (Intel Xeon).", "Together these used 43 vCPU-minutes."]}}